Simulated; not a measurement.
{"formula": "C17H12N2O3", "space_group": "Cc", "property": "orbital make-up of the electronic states", "method": {"name": "r²SCAN+rVV10, with Löwdin's projections of the states", "program": "our DFT code", "known_error": "In our tests on 61 crystals, our DFT code and VASP agreed within 0.05 eV on a centre and 1 point on a share nine times in ten, but another choice of orbitals often changes a share by 10 to 60% of itself, and typically moves a centre by 0.1 eV, or by 0.3 for an early metal's d and 0.7 for a metal's p."}, "notes": ["Our DFT code projects the states on free atoms' orbitals, made orthogonal by Löwdin's method, and our own script averages over energy, so counts and shares are approximate.", "A shell's centre is the mean energy of the middle 80% of its filled states, over all its element's atoms, and its marks are the means around their 10% and 90% points. Its count includes its share of the bonds, so a formally empty shell has one too.", "Energies are from the valence-band top, and states are counted down to −12 eV. A shell may have gaps between its marks, so its centre is a mean and needn't be a level. Weight in a distant band can pull a mark far out, and the centre too.", "The shares of the highest filled and the lowest empty state are means over any states that are degenerate with them. Those within 0.3 eV can differ, since a flatter band nearby can outweigh that state.", "The rest of the states lies in shells that aren't named, such as most elements' outer s, or in no orbital, as between the atoms.", "The remaining notes are on the crystal's structure and ground state.", "In a crystal of molecules, the gap in r²SCAN+rVV10 was typically 35 to 45% narrower than by G₀W₀ in our tests."], "caution": "Some of these results are doubtful; see the notes after them.", "structure": {"cell": {"a": 25.758, "b": 6.115, "c": 8.286, "beta": 105.42}, "sites": [["C", "4a", 0, -0.0023, 0], ["C", "4a", 0.0246, 0.1413, 0.9133], ["C", "4a", 0.1027, 0.5054, 0.7004], ["C", "4a", 0.1472, 0.3665, 0.1646], ["C", "4a", 0.1578, 0.1494, 0.2226], ["C", "4a", 0.1804, 0.4676, 0.0812], ["C", "4a", 0.2021, 0.0408, 0.2018], ["C", "4a", 0.2258, 0.3589, 0.0565], ["C", "4a", 0.2376, 0.1424, 0.1206], ["C", "4a", 0.2609, 0.4572, 0.9719], ["C", "4a", 0.2837, 0.0333, 0.1003], ["C", "4a", 0.3053, 0.3486, 0.9527], ["C", "4a", 0.3171, 0.1344, 0.0181], ["C", "4a", 0.3899, 0.1412, 0.5682], ["C", "4a", 0.4362, 0.2194, 0.5077], ["C", "4a", 0.4552, 0.4318, 0.5476], ["C", "4a", 0.4641, 0.0862, 0.423], ["H", "4a", 0.0177, 0.162, 0.5337], ["H", "4a", 0.0448, 0.4847, 0.3033], ["H", "4a", 0.0596, 0.0938, 0.8726], ["H", "4a", 0.131, 0.0699, 0.285], ["H", "4a", 0.1714, 0.3665, 0.5364], ["H", "4a", 0.2104, 0.1246, 0.7484], ["H", "4a", 0.2519, 0.3792, 0.4217], ["H", "4a", 0.2916, 0.1317, 0.6467], ["H", "4a", 0.3317, 0.4236, 0.8858], ["H", "4a", 0.3727, 0.0922, 0.8842], ["H", "4a", 0.4347, 0.4639, 0.117], ["H", "4a", 0.4526, 0.0829, 0.8941], ["O", "4a", 0.0707, 0.3788, 0.2696], ["O", "4a", 0.0968, 0.3096, 0.6717], ["O", "4a", 0.3794, 0.2322, 0.689], ["N", "4a", 0.007, 0.3455, 0.8757], ["N", "4a", 0.3625, 0.0327, 0.9868]], "relaxed_in": "r²SCAN+rVV10", "starting_structure": "a measured one from the Crystallography Open Database"}, "values": {"filled_shells": {"C 2p": {"electrons_per_atom": 2.7, "centre_eV": -5.15, "lower_mark_eV": -9.7, "upper_mark_eV": -1.4}, "H 1s": {"electrons_per_atom": 0.7, "centre_eV": -6.34, "lower_mark_eV": -10.3, "upper_mark_eV": -3.3}, "O 2p": {"electrons_per_atom": 4.7, "centre_eV": -3.75, "lower_mark_eV": -7.8, "upper_mark_eV": -1.0}, "N 2p": {"electrons_per_atom": 3.5, "centre_eV": -5.28, "lower_mark_eV": -10.2, "upper_mark_eV": -1.5}}, "shares_within_0.3_eV_of_the_valence_band_top_percent": {"C 2p": 86, "O 2p": 7, "N 2p": 6, "the rest": 1}, "shares_within_0.3_eV_of_the_conduction_band_bottom_percent": {"C 2p": 80, "O 2p": 11, "N 2p": 5, "the rest": 4}, "shares_of_the_highest_filled_state_percent": {"C 2p": 84, "N 2p": 8, "O 2p": 7, "the rest": 1}, "shares_of_the_lowest_empty_state_percent": {"C 2p": 81, "O 2p": 11, "N 2p": 5, "the rest": 4}}, "ground_state": {"method": "r²SCAN+rVV10", "program": "our DFT code", "energy_above_hull_meV_per_atom": 187, "magnetic_order": "none"}, "notes_on_the_results": {"notes": ["What a shell has below the lowest energy that is counted, as in the 2s bands of N, O and F, is left out, so its count can be short. That limit may run through a band here, so the marks and centres of H 1s and N 2p may depend on it.", "The remaining notes are on the crystal's structure and ground state.", "Its volume ends 7% smaller than in the measured structure from which it began. The calculation leaves out thermal and zero-point expansion."]}, "run_times": {"this_property": ["Our DFT code, r²SCAN+rVV10 single point with density of states (68 atoms, 100 k-points, 700-point k-mesh for the density of states): 14 min on 16 vCPUs (Intel Xeon)."]}}